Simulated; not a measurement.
{"series": "Sb in place of the X (X is the site's own atom), at the dangling bond that H111 leaves in a stack of SiO₂ on Si(001) (model 3), and in stacks of the same bonding, by the channel's share of Ge", "what_changes": "the channel's share of Ge", "about": "These values are gathered from the members' own records, and the series may have further members that aren't given here. A pair of members is compared in the methods that have both. The methods disagree on it if two put it in opposite orders, each by more than any stated margin, and it's otherwise too close to tell if one is within that margin. Signs are counted likewise. A percentage is null where the mean size is within the margin. Agreement between methods doesn't show that they're right.", "quantities": [{"quantity": "the energy that passivation takes up, in eV, with atoms exchanged with their elements and the Fermi level at mid-gap in the material that each member names", "methods_and_checks": [{"for": ["25%: a dangling bond on Si, backed by two Si and one O, with Si₀.₇₅Ge₀.₂₅"], "about": "Plane-wave PAW DFT, with waves that fade out about a cutoff of 510 eV and end at 561, the one k-point (¼, ¼, ¼) and 0.01 eV of Gaussian smearing. The meta-GGA r²SCAN and the screened hybrid HSE06 each relaxed all the atoms, at a fixed lattice. The learned potential PET-MAD proposed the forms. Each defect is in its lowest held charge, and a group such as OH is whole unless a note says otherwise. A layer's band edges are calculated apart, in the same functional on a k-mesh, and lined up by the potential at its inner atoms. They are the bulk material's, and lack a thin layer's confinement, though a monolayer's are those of the lone sheet. A crystal's have r²SCAN's shift from spin–orbit coupling, which nothing else has, and a glass's lie in the tails of its bands. Against 10 measured activation energies of H₂'s reaction with dangling bonds and of the H's loss, with zero-point terms, HSE06 was 0.35 eV off on average (16% of their size). That missed our marks, but beat predicting no change between like cases. The others' mean misses were: HISS 0.36 eV (17%), r²SCAN 0.39 eV (18%). At the Si and Ge of a channel, its barriers counted from H₂ in the gas were on average 0.33 eV too low (21%), and its energies to free an H atom 0.48 eV too high (18%). Some of the measured barriers count from H₂ dissolved in the oxide, which could move that first error by 0.1 eV (6%) either way. Those are all in Si, SiGe, SiC or SiO₂, and no other material's, passivant's or step's energy was checked. r²SCAN's anharmonic X–H stretches were on average 2.6% from 12 measured ones, some of them on free surfaces. That failed our check, as it did no better between like cases than predicting no change. Against 10 measured levels of dangling bonds at Si and SiC under SiO₂, HSE06 was 0.58 eV off on average (28% of the gap). That failed our check, as it did no better between like cases than predicting no change. On Si its +1/0 levels were on average 0.31 eV too low (28%), and its 0/−1 levels 0.13 eV too high (12%). On SiC those of a C adatom over a second-layer C, which may not be the measured centre, were 2.01 eV too high (62%). Against 46 measured levels of main-group defects in bulk crystals, placed in the middle of such stacks' channels, HSE06 gave a value for 43, and was 0.13 eV off on average (7% of the gap). That missed our marks, but beat predicting no change between like cases. Against 24 measured levels of transition metals placed likewise, HSE06 was 0.18 eV off on average (13% of the gap). That passed our check. Against 9 measured levels in insulators, which are less surely assigned, HSE06 gave a value for 7, and was 0.54 eV off on average (8% of the insulator's calculated gap), mostly too low. That missed our marks, but beat predicting no change between like cases. Against 36 measured valence offsets at insulators, HSE06 was 0.73 eV off on average (36% of their size), mostly too low. That missed our marks, but beat predicting no change between like cases. HSE06's isotropic hyperfine couplings were a median of 22% from 9 measured ones. That missed our marks, but beat predicting no change between like cases. On SiO₂ on strained Si₀.₇₅Ge₀.₂₅(001): The disorder of so small a cell leaves a built-in field of about 0.5 V/nm in the film, in HSE06, which shifts its levels with depth. The alloy's order has two planes of pure Si and two of half Ge in turn, which a trend with depth will follow. The three planes beside interface 2 have no Ge."}, {"for": ["50%: a dangling bond on Si, backed by one Ge, one O and one Si, with Si₀.₅Ge₀.₅"], "about": "Plane-wave PAW DFT, with waves that fade out about a cutoff of 510 eV and end at 561, the one k-point (¼, ¼, ¼) and 0.01 eV of Gaussian smearing. The meta-GGA r²SCAN and the screened hybrid HSE06 each relaxed all the atoms, at a fixed lattice. The learned potential PET-MAD proposed the forms. Each defect is in its lowest held charge, and a group such as OH is whole unless a note says otherwise. A layer's band edges are calculated apart, in the same functional on a k-mesh, and lined up by the potential at its inner atoms. They are the bulk material's, and lack a thin layer's confinement, though a monolayer's are those of the lone sheet. A crystal's have r²SCAN's shift from spin–orbit coupling, which nothing else has, and a glass's lie in the tails of its bands. Against 10 measured activation energies of H₂'s reaction with dangling bonds and of the H's loss, with zero-point terms, HSE06 was 0.35 eV off on average (16% of their size). That missed our marks, but beat predicting no change between like cases. The others' mean misses were: HISS 0.36 eV (17%), r²SCAN 0.39 eV (18%). At the Si and Ge of a channel, its barriers counted from H₂ in the gas were on average 0.33 eV too low (21%), and its energies to free an H atom 0.48 eV too high (18%). Some of the measured barriers count from H₂ dissolved in the oxide, which could move that first error by 0.1 eV (6%) either way. Those are all in Si, SiGe, SiC or SiO₂, and no other material's, passivant's or step's energy was checked. r²SCAN's anharmonic X–H stretches were on average 2.6% from 12 measured ones, some of them on free surfaces. That failed our check, as it did no better between like cases than predicting no change. Against 10 measured levels of dangling bonds at Si and SiC under SiO₂, HSE06 was 0.58 eV off on average (28% of the gap). That failed our check, as it did no better between like cases than predicting no change. On Si its +1/0 levels were on average 0.31 eV too low (28%), and its 0/−1 levels 0.13 eV too high (12%). On SiC those of a C adatom over a second-layer C, which may not be the measured centre, were 2.01 eV too high (62%). Against 46 measured levels of main-group defects in bulk crystals, placed in the middle of such stacks' channels, HSE06 gave a value for 43, and was 0.13 eV off on average (7% of the gap). That missed our marks, but beat predicting no change between like cases. Against 24 measured levels of transition metals placed likewise, HSE06 was 0.18 eV off on average (13% of the gap). That passed our check. Against 9 measured levels in insulators, which are less surely assigned, HSE06 gave a value for 7, and was 0.54 eV off on average (8% of the insulator's calculated gap), mostly too low. That missed our marks, but beat predicting no change between like cases. Against 36 measured valence offsets at insulators, HSE06 was 0.73 eV off on average (36% of their size), mostly too low. That missed our marks, but beat predicting no change between like cases. HSE06's isotropic hyperfine couplings were a median of 22% from 9 measured ones. That missed our marks, but beat predicting no change between like cases. For SiO₂ on strained Si₀.₅Ge₀.₅(001), the HSE06 barrier for electrons from Si₀.₅Ge₀.₅ into amorphous SiO₂, as a mean over its interfaces, is 0.70 eV (23%) under one laboratory's measurement. On SiO₂ on strained Si₀.₅Ge₀.₅(001): The disorder of so small a cell leaves a built-in field of about 0.5 V/nm in the film, in HSE06, which shifts its levels with depth."}], "members": [{"member": "25%: a dangling bond on Si, backed by two Si and one O, with Si₀.₇₅Ge₀.₂₅", "HSE06": 0.34, "HISS": 0.4, "r²SCAN": 0.32}, {"member": "50%: a dangling bond on Si, backed by one Ge, one O and one Si, with Si₀.₅Ge₀.₅", "HSE06": 0.31, "HISS": 0.37, "r²SCAN": 0.29}], "agreement": {"margin": 0.05, "all methods": {"on_each_member's_sign": {"agree": 2, "disagree": 0}, "on_each_pair's_order": {"agree": 0, "disagree": 0, "too_close_to_tell": 1}}, "HISS against HSE06": {"on_each_member's_sign": {"agree": 2, "disagree": 0}, "on_each_pair's_order": {"agree": 0, "disagree": 0, "too_close_to_tell": 1}, "mean_difference": 0.06, "mean_absolute_difference_as_percent_of_the_mean_size": 18.5, "mean_absolute_difference_in_changes_between_members_as_percent_of_their_mean_size": null}, "r²SCAN against HSE06": {"on_each_member's_sign": {"agree": 2, "disagree": 0}, "on_each_pair's_order": {"agree": 0, "disagree": 0, "too_close_to_tell": 1}, "mean_difference": -0.02, "mean_absolute_difference_as_percent_of_the_mean_size": 6.2, "mean_absolute_difference_in_changes_between_members_as_percent_of_their_mean_size": null}}}]}